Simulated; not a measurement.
{"formula": "Ca2MnPt3Ga4", "space_group": "P-4m2", "property": "relaxed structure and formation energy", "method": {"name": "r²SCAN", "program": "our DFT code", "known_error": "On magnetic metals in our tests, it missed measured formation enthalpies by 0.08 eV per atom and volumes by 2% on average. Its competing phases and elements may have used any of our builds. Put on one zero, their energies agreed within 0.13 meV per atom in nine of ten, but about one magnetic run in fifty ended in another state."}, "notes": ["A learned potential took the relaxation's first steps, and DFT finished it. No distortion of lower symmetry was looked for, except any that an order of spins or orbitals brings, so the crystal may be unstable against one.", "The values with spin–orbit coupling rest on a further run, with no atom moved and the spins started along c. All the others leave it out. In our tests on six compounds, our DFT code and VASP differed by 0.01 eV per atom on average in the coupling's effect on the formation energy.", "The hull is built from a list of measured and predicted phases of these elements, in the same method. Most of those were relaxed by a learned potential and then loosely by DFT, which in a few left the potential's cell as it was.", "In our tests the cohesive energies of 22 transition metals missed by 0.4 eV per atom on average, and a compound carries its elements' errors in proportion.", "The states at the Fermi level are averaged over about 0.1 eV.", "A label such as Pt1 counts that element's sites, in the structure's order.", "Our list of phases has no other structure of this formula, so none was compared.", "r²SCAN can give a metal moments that are too large, or that the real one lacks, and can choose the wrong order."], "caution": "Some of these results are doubtful; see the notes after them.", "values": {"formation_energy_eV_per_atom": -0.817, "energy_above_hull_meV_per_atom": 28, "cohesive_energy_eV_per_atom": 4.4, "band_gap_eV": 0.0, "states_at_fermi_level_per_eV_per_atom": 0.47, "unenhanced_sommerfeld_coefficient_mJ_per_K2_per_mol_of_atoms": 1.1, "density_g_per_cm3": 8.86, "volume_Å3_per_atom": 18.72, "magnetic_order": "antiferromagnetic", "kind_of_order_is_decided_in_this_method": true, "net_moment_μB_per_formula_unit": 0.0, "formation_energy_with_spin_orbit_eV_per_atom": -0.802, "band_gap_with_spin_orbit_eV": 0.0, "states_at_fermi_level_with_spin_orbit_per_eV_per_atom": 0.47, "dimensions_of_bonding": 3, "is_polar": false, "nearest_neighbours_Å": {"Pt–Ga": 2.5, "Mn–Ga": 2.57, "Ca–Ga": 3.17}, "neighbours": {"Ca": "8 Ga (4 at 3.17 and 4 at 3.42 Å), 6 Pt (4 at 3.17 and 2 at 3.46 Å) and 2 Mn at 3.46 Å", "Mn": "4 Ga at 2.57 Å, 4 Pt at 2.92 Å and 4 Ca at 3.46 Å [distorted cuboctahedron]", "Pt1": "4 Ga at 2.57 Å, 4 Mn at 2.92 Å and 4 Ca at 3.46 Å [distorted cuboctahedron]", "Pt2": "5 Ga (1 at 2.50 and 4 at 2.53 Å) and 4 Ca at 3.17 Å", "Ga1 and Ga2": "4 Pt at 2.53 Å, 4 Ga at 2.92 Å and 4 Ca at 3.42 Å [distorted cuboctahedron]", "Ga3": "3 Pt (1 at 2.50 and 2 at 2.57 Å), 2 Mn at 2.57 Å and 4 Ca at 3.17 Å"}, "lowest_mixture_of_other_formulas": [{"formula": "Ca2Pt3Ga5", "space_group": "Ibam", "share_of_atoms": 0.667, "formation_energy_eV_per_atom": -0.875, "structure_is_by_analogy": true}, {"formula": "CaPtGa", "space_group": "Pnma", "share_of_atoms": 0.2, "formation_energy_eV_per_atom": -0.989, "structure_is_from": "the Materials Project"}, {"formula": "Mn3Pt", "space_group": "I4/mmm", "share_of_atoms": 0.133, "formation_energy_eV_per_atom": -0.479, "structure_is_by_analogy": true}], "energy_above_that_mixture_meV_per_atom": 28}, "structure": {"cell": {"a": 4.125, "c": 11.004}, "sites": [["Ca", "2g", 0, 0.5, 0.2526], ["Mn", "1a", 0, 0, 0], ["Pt", "1b", 0.5, 0.5, 0], ["Pt", "2g", 0, 0.5, 0.6338], ["Ga", "1c", 0.5, 0.5, 0.5], ["Ga", "1d", 0, 0, 0.5], ["Ga", "2g", 0, 0.5, 0.8609]], "relaxed_in": "r²SCAN", "before_relaxation": {"source": "a calculated one from the Alexandria database", "space_group": "P-4m2", "cell": {"a": 4.155, "c": 10.997}, "sites": [["Ca", "2g", 0, 0.5, 0.2486], ["Mn", "1a", 0, 0, 0], ["Pt", "1b", 0.5, 0.5, 0], ["Pt", "2g", 0, 0.5, 0.6363], ["Ga", "1c", 0.5, 0.5, 0.5], ["Ga", "1d", 0, 0, 0.5], ["Ga", "2g", 0, 0.5, 0.8648]]}}, "notes_on_the_results": {"notes": ["The formation energy is relative to fcc Ca, antiferromagnetic δ-Mn (lower in r²SCAN than its usual form), fcc Pt and α-Ga.", "In its magnetic order, a distortion strains the crystal by up to 0.3% and shifts atoms by up to 0.01 Å, which is averaged out in the structure that is given."]}, "run_times": {"relaxation_and_ground_state": ["The learned potential PET-OMat, first guess at the structure, which DFT may not use (10 atoms): 6 s on 4 vCPUs (AMD EPYC).", "Our DFT code, r²SCAN single point, 6 runs (10 atoms, spin-polarised): from 10 s (64 k-points) to 57 s (432 k-points) on 4 vCPUs (AMD EPYC), summing to 2.9 min.", "Our DFT code, r²SCAN single point, 7 runs (20 atoms, spin-polarised): from 17 s (100 k-points, light settings) to 66 s (240 k-points) on 16 vCPUs (AMD EPYC), summing to 3.1 min.", "Our DFT code, r²SCAN relaxation, 3 runs (spin-polarised): from 20 s (10 atoms, 196 k-points, 6 steps) to 65 s (20 atoms, 240 k-points, 4 steps) on 16 vCPUs (AMD EPYC), summing to 2.5 min.", "Our DFT code, r²SCAN single point with band energies (20 atoms, 240 k-points, bands at 138 k-points, spin-polarised): 2.3 min on 16 vCPUs (AMD EPYC).", "Our DFT code, r²SCAN single point with density of states (20 atoms, 72 k-points, 576-point k-mesh for the density of states, spin-polarised): 72 s on 16 vCPUs (AMD EPYC).", "Our DFT code, r²SCAN+SOC single point with density of states (20 atoms, 72 k-points, 576-point k-mesh for the density of states): 3.6 min on 16 vCPUs (AMD EPYC).", "Together these used 3.6 vCPU-hours."]}}